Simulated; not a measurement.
{"series": "Loss of Cl from MoCl2Z3 as a radical, in the gas", "what_changes": "the ligand Z, which stays", "about": "These values are gathered from the members' own records, and the series may have further members that aren't given here. A pair of members is compared in the methods that have both. The methods disagree on it if two put it in opposite orders, each by more than any stated margin, and it's otherwise too close to tell if one is within that margin. Signs are counted likewise. A percentage is null where the mean size is within the margin. Agreement between methods doesn't show that they're right.", "quantities": [{"quantity": "the reaction's enthalpy at 298 K, in kJ/mol", "methods_and_checks": ["Single points, in Gaussian bases, on PBE0-D3(BJ) structures, with shared vibrational and spin–orbit terms. CCSD(T) is in a triple-zeta basis, with MP2's correction to quadruple zeta. A member may never have been made. The check that follows covers only the members that are marked as within it. On 30 measured transition metals' bond enthalpies (nearly all to F, Cl or methyl, and none of them to Zr or Hf), ωB97M-V is off by a mean of 18 kJ/mol (4.8%), and passes the marks that were set beforehand."], "members": [{"member": "MoF3Cl2 (Z = F)", "note": "It's within the check.", "ωB97M-V": 230.0, "PBE0-D3(BJ)": 241.1, "r²SCAN-D4": 273.3, "ωB97M(2)": 244.9, "CCSD(T)": 231.7}, {"member": "MoCl2(NH2)3 (Z = NH2, amido)", "note": "It's within the check. In ωB97M-V the singlet of MoCl(NH2)3 is only 9 kJ/mol higher, which is too little to be sure of its spin.", "ωB97M-V": 317.9, "PBE0-D3(BJ)": 327.5, "r²SCAN-D4": 347.2, "ωB97M(2)": 333.8, "CCSD(T)": 327.3}, {"member": "MoCl2(OH)3 (Z = OH, hydroxo)", "note": "It's within the check.", "ωB97M-V": 251.2, "PBE0-D3(BJ)": 262.3, "r²SCAN-D4": 290.2, "ωB97M(2)": 267.6, "CCSD(T)": 256.0}, {"member": "MoCl2(OiPr)3 (Z = OiPr, isopropoxo)", "note": "It's within the check.", "ωB97M-V": 276.3, "PBE0-D3(BJ)": 290.3, "r²SCAN-D4": 315.0, "ωB97M(2)": 297.7}], "agreement": {"margin": 4.0, "all methods": {"on_each_member's_sign": {"agree": 4, "disagree": 0}, "on_each_pair's_order": {"agree": 6, "disagree": 0}}, "PBE0-D3(BJ) against ωB97M-V": {"on_each_member's_sign": {"agree": 4, "disagree": 0}, "on_each_pair's_order": {"agree": 6, "disagree": 0}, "mean_difference": 11.5, "mean_absolute_difference_as_percent_of_the_mean_size": 4.3, "mean_absolute_difference_in_changes_between_members_as_percent_of_their_mean_size": 4.6}, "r²SCAN-D4 against ωB97M-V": {"on_each_member's_sign": {"agree": 4, "disagree": 0}, "on_each_pair's_order": {"agree": 6, "disagree": 0}, "mean_difference": 37.6, "mean_absolute_difference_as_percent_of_the_mean_size": 14.0, "mean_absolute_difference_in_changes_between_members_as_percent_of_their_mean_size": 14.6}, "ωB97M(2) against ωB97M-V": {"on_each_member's_sign": {"agree": 4, "disagree": 0}, "on_each_pair's_order": {"agree": 6, "disagree": 0}, "mean_difference": 17.2, "mean_absolute_difference_as_percent_of_the_mean_size": 6.4, "mean_absolute_difference_in_changes_between_members_as_percent_of_their_mean_size": 6.9}, "CCSD(T) against ωB97M-V": {"on_each_member's_sign": {"agree": 3, "disagree": 0}, "on_each_pair's_order": {"agree": 3, "disagree": 0}, "mean_difference": 5.3, "mean_absolute_difference_as_percent_of_the_mean_size": 2.0, "mean_absolute_difference_in_changes_between_members_as_percent_of_their_mean_size": 8.8}}}, {"quantity": "the length of the bond that breaks, in Å", "methods_and_checks": ["Relaxed in PBE0-D3(BJ), in the DFT code. On 33 measured gas-phase bond lengths, PBE0-D3(BJ) is off by a mean of 0.009 Å (0.5%), and passes the marks that were set beforehand."], "members": [{"member": "MoF3Cl2 (Z = F)", "PBE0-D3(BJ)": 2.281}, {"member": "MoCl2(NH2)3 (Z = NH2, amido)", "PBE0-D3(BJ)": 2.335}, {"member": "MoCl2(OH)3 (Z = OH, hydroxo)", "PBE0-D3(BJ)": 2.407}, {"member": "MoCl2(OiPr)3 (Z = OiPr, isopropoxo)", "PBE0-D3(BJ)": 2.404}]}]}